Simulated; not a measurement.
{"formula": "CaAg2SiSe4", "space_group": "I222", "property": "second-order optical susceptibility", "method": {"name": "r²SCAN perturbation theory to third order, for the electrons at low frequency with the ions held, on the structure from r²SCAN+rVV10", "program": "The DFT code, with our own scripts for the figures over directions", "known_error": "In our tests on CdTe, ZnGeP₂, GaAs and ZnO, whose gaps in r²SCAN are under 1.5 eV, the largest entries were 1.2, 1.2, 1.35 and 3.2 times those measured with infrared light (ZnO's by Zu et al., arXiv:2304.14532), and a smaller entry was far rougher."}, "notes": ["The response has local fields but no excitons, and keeps r²SCAN's own gap, which is about 0.4 eV on its k-mesh, though a mesh can miss the band edges.", "d is half of χ⁽²⁾, in Voigt's notation with x, y and z along a, b and c. Symmetry, and Kleinman's at low frequency, gives the entries that aren't listed, and all change sign in the inverted crystal.", "A powder's d is Kurtz and Perry's root mean square over orientations, which ignores phase matching. The largest d is a size, without its sign.", "A direction in square brackets is a lattice vector's.", "The remaining notes are on the crystal's structure and ground state.", "r²SCAN+rVV10 puts Cu's and Ag's filled d levels too high, so such a compound's gap is typically 0.6 to 1.1 eV too narrow, and can close."], "values": {"powder_d_pm_per_V": 3.53, "largest_d_with_pump_and_harmonic_polarised_alike_pm_per_V": 4.82, "light_polarised_for_that_d": "along [111]", "d_pm_per_V": {"d14": -4.17}, "refractive_indices_for_light_polarised": {"along a": 2.79, "along b": 2.47, "along c": 2.715}, "miller_ratio_pm_per_V": 0.016}, "structure": {"cell": {"a": 7.099, "b": 7.331, "c": 7.322}, "sites": [["Ag", "4g", 0, 0.2983, 0], ["Ca", "2b", 0.5, 0, 0], ["Si", "2c", 0, 0, 0.5], ["Se", "8k", 0.1851, 0.1773, 0.318]], "relaxed_in": "r²SCAN+rVV10", "starting_structure": "a calculated one, made by putting other elements into a structure from the Materials Project or the Crystallography Open Database and relaxing it with the learned potential PET-OMat"}, "ground_state": {"method": "r²SCAN+rVV10", "program": "dft", "energy_above_hull_meV_per_atom": 42, "magnetic_order": "none"}, "notes_on_the_results": {"notes": ["Miller's ratio is the powder's d over the cube of the mean linear susceptibility. The run bounds its own numerical error at 0.01 pm/V in an entry of d."]}, "run_times": {"this_property": ["r²SCAN DFPT Raman tensors and χ⁽²⁾ with their ground state (8 atoms, 4×4×4 k-mesh, 9×9×9 k-mesh for the density and further k-points of its own for the field's response): 7.5 min on 16 vCPUs (AMD EPYC)."]}}